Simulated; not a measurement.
{"film": "amorphous In–Ga–Zn oxide (In:Ga:Zn = 2:1:1)", "defect": "one added H", "method": "Plane-wave PAW DFT in VASP 6.6.1, with the potentials In_d, Ga_d_GW, Zn, O and H, at 450 eV, in a periodic amorphous cell of about 72 metal atoms, made self-consistent at the one k-point (¼, ¼, ¼). Each run begins with a rough one in PBEsol, which in a charged cell gives a BRMIX warning, as it starts from neutral atoms. Every run is a single point at a structure that r²SCAN relaxed in our DFT code, in a cell that a learned potential had quenched. A defect's structure is a minimum from a search about one site. It needn't be the lowest there, nor its charge the stable one. The cell has one defect for about 100 O, and a uniform background cancels any charge. Its O are matched to the perfect film's by the least movement, which also names any vacant site, and a distance from the defect is from the nearest of that site and its H. r²SCAN and LAK are meta-GGAs, and HSE06 is a screened hybrid. A quadrupole coupling, as NMR sees it, is C_Q = eQV_zz/h, where V_zz is the largest principal value in size of the electric field gradient at the nucleus, with the atoms at rest and no spin. η is that tensor's asymmetry, from 0 to 1, and near 1 the sign of C_Q means little. Q is 2.85783 for ²H, −25.58 for ¹⁷O, 772 for ¹¹⁵In, 107 for ⁷¹Ga and 122 for ⁶⁷Zn, in mb (Pyykkö, Mol. Phys. 116, 1328, 2018), the last good to 8%. The cores are frozen, so their polarisation is left out. The atoms described are any H, any hydroxyl's O, the nearest metal to any H on metal and, where electrons are trapped, the nearby metal or pair of metals whose spheres gain most s electrons in r²SCAN. Beside an H, those must also match the metals that hold the electrons in our DFT code. If that leaves no O or no metal, the most changed one is added, which is that within 4 Å whose 1s level the defect moves most, up or down. In, Ga and Zn count as bonded to O within 2.65, 2.35 and 2.5 Å, and to H within 2.45, 2.2 and 2.25, and H to O within 1.3. Sites with no such form, which can be most of them, give no value. Two sites that lead to one form count once, and a quantity is over those that have it in all its methods.", "film's_making": "The film is modelled by 8 cubic, periodic and stoichiometric cells of 171 atoms, with no surface and no hydrogen of their own. A learned potential cooled each from a melt, at 10 K/ps from 1,900 to 700 K, at no pressure. r²SCAN relaxed the cells to zero pressure, though a cube keeps a shear stress of about 1 GPa, and aged them: it put a vacancy (neutral, and +2) or a proton at each O, or a hydride beside each metal atom, relaxed, undid that and relaxed again, and kept any form that was over 0.04 eV lower with no O–O or metal–metal bond. A wider search can still find lower ones. A sputtered or ALD film isn't made so, and its structure may differ.", "known_errors": "Against PySCF's r²SCAN with all electrons in 11 small molecules, the gradients at In, Ga and Zn were on average 10 to 12% too small with the usual potentials, and 2 to 4% with semicore ones, which free the next s and p shells. With either they were about 4% too small at O, and 3% too large at H. In four cells of amorphous InGaZnO₄, semicore potentials raised In's by 10%, Ga's by 9% and Zn's by 4%. No value here is corrected for that. In five defects' cells with the usual potentials, a cutoff of 600 eV or four k-points moved an element's in r²SCAN by under 1% on average. No larger cell was tried, and no second code has repeated a film.", "lab_check": "Against seven measured couplings of Zn, Ga and O in crystalline oxides and hydroxides, r²SCAN's median miss was 20%, which misses our bar of 15%, LAK's 20% and HSE06's 18%. r²SCAN's were 20 to 26% too small at three Ga, 43% at the one Zn, and up to 17% too large at three O. With semicore potentials, which we tried afterwards, its median miss was 18%. We found none at In or H, or in a film.", "summary_of": "Quadrupole couplings", "density_g/cm³": 6.1, "cells": 8, "the size of ²H's C_Q at a hydroxyl's H at charge +1, in MHz": {"values": 33, "how_many_of_those_are_of_a_form_that": {"leaves a lasting rearrangement of the film": 7, "relaxes to another structure in HSE06": 1, "lies over another that a wider search found at its site": 4}, "mean": {"r²SCAN": 0.233, "LAK": 0.232, "HSE06": 0.234}, "standard_deviation": {"r²SCAN": 0.048, "LAK": 0.049, "HSE06": 0.048}, "least": {"r²SCAN": 0.142, "LAK": 0.137, "HSE06": 0.142}, "most": {"r²SCAN": 0.299, "LAK": 0.3, "HSE06": 0.301}, "mean_by_the_atom's_neighbours,_or_for_a_hydroxyl's_H_by_its_O's": {"In2Zn (7 values)": {"r²SCAN": 0.234, "LAK": 0.233, "HSE06": 0.235}, "In3 (8 values)": {"r²SCAN": 0.257, "LAK": 0.256, "HSE06": 0.258}, "InGaZn (4 values)": {"r²SCAN": 0.165, "LAK": 0.161, "HSE06": 0.165}, "InZn2 (3 values)": {"r²SCAN": 0.218, "LAK": 0.216, "HSE06": 0.219}}}, "the size of ²H's C_Q at a hydroxyl's H at charge −1 (with two electrons trapped on metals), in MHz": {"values": 33, "how_many_of_those_are_of_a_form_that": {"is shallow in r²SCAN, and may ionise in a larger cell": 20, "leaves a lasting rearrangement of the film": 17, "is of a sort that in HSE06 is almost never as stable as charge +1, except in Ga-rich films with no In": 33, "lies over another that a wider search found at its site": 5, "relaxes to another structure in HSE06": 5}, "mean": {"r²SCAN": 0.239, "LAK": 0.237, "HSE06": 0.24}, "standard_deviation": {"r²SCAN": 0.049, "LAK": 0.05, "HSE06": 0.049}, "least": {"r²SCAN": 0.095, "LAK": 0.088, "HSE06": 0.095}, "most": {"r²SCAN": 0.3, "LAK": 0.301, "HSE06": 0.301}, "mean_by_the_atom's_neighbours,_or_for_a_hydroxyl's_H_by_its_O's": {"In2Zn (6 values)": {"r²SCAN": 0.254, "LAK": 0.253, "HSE06": 0.255}, "In3 (6 values)": {"r²SCAN": 0.232, "LAK": 0.231, "HSE06": 0.233}, "InGa (4 values)": {"r²SCAN": 0.218, "LAK": 0.216, "HSE06": 0.219}, "InGaZn (4 values)": {"r²SCAN": 0.261, "LAK": 0.26, "HSE06": 0.262}, "InZn2 (4 values)": {"r²SCAN": 0.214, "LAK": 0.212, "HSE06": 0.215}}}, "the size of ²H's C_Q at an H on metal at charge −1, in MHz": {"values": 32, "how_many_of_those_are_of_a_form_that": {"leaves a lasting rearrangement of the film": 9, "is of a sort that usually isn't the lowest at this charge": 32, "relaxes to another structure in HSE06": 1}, "mean": {"r²SCAN": 0.059, "LAK": 0.061, "HSE06": 0.061}, "standard_deviation": {"r²SCAN": 0.015, "LAK": 0.015, "HSE06": 0.015}, "least": {"r²SCAN": 0.03, "LAK": 0.032, "HSE06": 0.032}, "most": {"r²SCAN": 0.083, "LAK": 0.087, "HSE06": 0.084}, "mean_by_the_atom's_neighbours,_or_for_a_hydroxyl's_H_by_its_O's": {"In (4 values)": {"r²SCAN": 0.056, "LAK": 0.059, "HSE06": 0.057}, "In2 (7 values)": {"r²SCAN": 0.061, "LAK": 0.063, "HSE06": 0.062}, "InGa (6 values)": {"r²SCAN": 0.053, "LAK": 0.055, "HSE06": 0.055}, "InZn (5 values)": {"r²SCAN": 0.058, "LAK": 0.06, "HSE06": 0.06}}}, "the size of ¹¹⁵In's C_Q at a metal with a share of the trapped electrons at charge −1 (with two electrons trapped on metals), in MHz": {"values": 45, "how_many_of_those_are_of_a_form_that": {"is shallow in r²SCAN, and may ionise in a larger cell": 29, "leaves a lasting rearrangement of the film": 24, "is of a sort that in HSE06 is almost never as stable as charge +1, except in Ga-rich films with no In": 45, "lies over another that a wider search found at its site": 7, "relaxes to another structure in HSE06": 7}, "mean": {"r²SCAN": 266, "LAK": 276, "HSE06": 285}, "standard_deviation": {"r²SCAN": 91, "LAK": 90, "HSE06": 95}, "least": {"r²SCAN": 114, "LAK": 130, "HSE06": 125}, "most": {"r²SCAN": 519, "LAK": 519, "HSE06": 541}, "mean_by_the_atom's_neighbours,_or_for_a_hydroxyl's_H_by_its_O's": {"3 O (10 values)": {"r²SCAN": 329, "LAK": 337, "HSE06": 351}, "4 O (24 values)": {"r²SCAN": 253, "LAK": 263, "HSE06": 272}, "5 O (11 values)": {"r²SCAN": 237, "LAK": 247, "HSE06": 255}}}, "the size of ¹¹⁵In's C_Q at the most changed metal within 4 Å at charge +1, in MHz": {"values": 19, "how_many_of_those_are_of_a_form_that": {"leaves a lasting rearrangement of the film": 4, "lies over another that a wider search found at its site": 3}, "mean": {"r²SCAN": 245, "LAK": 243, "HSE06": 258}, "standard_deviation": {"r²SCAN": 76, "LAK": 75, "HSE06": 81}, "least": {"r²SCAN": 118, "LAK": 117, "HSE06": 122}, "most": {"r²SCAN": 366, "LAK": 361, "HSE06": 385}, "mean_by_the_atom's_neighbours,_or_for_a_hydroxyl's_H_by_its_O's": {"5 O (11 values)": {"r²SCAN": 248, "LAK": 245, "HSE06": 261}, "6 O (8 values)": {"r²SCAN": 242, "LAK": 240, "HSE06": 255}}}, "the size of ¹¹⁵In's C_Q at the nearest metal to an H on metal at charge −1, in MHz": {"values": 14, "how_many_of_those_are_of_a_form_that": {"leaves a lasting rearrangement of the film": 4, "is of a sort that usually isn't the lowest at this charge": 14, "relaxes to another structure in HSE06": 1}, "mean": {"r²SCAN": 239, "LAK": 237, "HSE06": 250}, "standard_deviation": {"r²SCAN": 82, "LAK": 82, "HSE06": 87}, "least": {"r²SCAN": 122, "LAK": 124, "HSE06": 127}, "most": {"r²SCAN": 398, "LAK": 396, "HSE06": 416}, "mean_by_the_atom's_neighbours,_or_for_a_hydroxyl's_H_by_its_O's": {"4 O and 1 H (3 values)": {"r²SCAN": 256, "LAK": 253, "HSE06": 270}, "5 O and 1 H (10 values)": {"r²SCAN": 238, "LAK": 237, "HSE06": 248}}}, "the size of ¹⁷O's C_Q at a hydroxyl's O at charge +1, in MHz": {"values": 33, "how_many_of_those_are_of_a_form_that": {"leaves a lasting rearrangement of the film": 7, "relaxes to another structure in HSE06": 1, "lies over another that a wider search found at its site": 4}, "mean": {"r²SCAN": 5.31, "LAK": 5.51, "HSE06": 5.34}, "standard_deviation": {"r²SCAN": 1.06, "LAK": 1.03, "HSE06": 1.07}, "least": {"r²SCAN": 2.9, "LAK": 3.23, "HSE06": 2.94}, "most": {"r²SCAN": 7.36, "LAK": 7.32, "HSE06": 7.54}, "mean_by_the_atom's_neighbours,_or_for_a_hydroxyl's_H_by_its_O's": {"In2Zn (7 values)": {"r²SCAN": 5.14, "LAK": 5.36, "HSE06": 5.17}, "In3 (8 values)": {"r²SCAN": 5.7, "LAK": 5.95, "HSE06": 5.7}, "InGaZn (4 values)": {"r²SCAN": 4.07, "LAK": 4.29, "HSE06": 4.11}, "InZn2 (3 values)": {"r²SCAN": 4.48, "LAK": 4.84, "HSE06": 4.49}}}, "the size of ¹⁷O's C_Q at a hydroxyl's O at charge −1 (with two electrons trapped on metals), in MHz": {"values": 33, "how_many_of_those_are_of_a_form_that": {"is shallow in r²SCAN, and may ionise in a larger cell": 20, "leaves a lasting rearrangement of the film": 17, "is of a sort that in HSE06 is almost never as stable as charge +1, except in Ga-rich films with no In": 33, "lies over another that a wider search found at its site": 5, "relaxes to another structure in HSE06": 5}, "mean": {"r²SCAN": 5.33, "LAK": 5.58, "HSE06": 5.37}, "standard_deviation": {"r²SCAN": 1.04, "LAK": 1.05, "HSE06": 1.06}, "least": {"r²SCAN": 2.08, "LAK": 2.18, "HSE06": 2.08}, "most": {"r²SCAN": 7.01, "LAK": 7.27, "HSE06": 7.15}, "mean_by_the_atom's_neighbours,_or_for_a_hydroxyl's_H_by_its_O's": {"In2Zn (6 values)": {"r²SCAN": 5.56, "LAK": 5.86, "HSE06": 5.57}, "In3 (6 values)": {"r²SCAN": 5.04, "LAK": 5.36, "HSE06": 5.05}, "InGa (4 values)": {"r²SCAN": 5.46, "LAK": 5.5, "HSE06": 5.56}, "InGaZn (4 values)": {"r²SCAN": 5.65, "LAK": 5.98, "HSE06": 5.63}, "InZn2 (4 values)": {"r²SCAN": 4.53, "LAK": 4.81, "HSE06": 4.58}}}, "the size of ¹⁷O's C_Q at the most changed O within 4 Å at charge −1, in MHz": {"values": 32, "how_many_of_those_are_of_a_form_that": {"leaves a lasting rearrangement of the film": 9, "is of a sort that usually isn't the lowest at this charge": 32, "relaxes to another structure in HSE06": 1}, "mean": {"r²SCAN": 3.7, "LAK": 3.47, "HSE06": 3.85}, "standard_deviation": {"r²SCAN": 1.22, "LAK": 1.14, "HSE06": 1.27}, "least": {"r²SCAN": 1.35, "LAK": 1.31, "HSE06": 1.39}, "most": {"r²SCAN": 5.56, "LAK": 5.21, "HSE06": 5.76}, "mean_by_the_atom's_neighbours,_or_for_a_hydroxyl's_H_by_its_O's": {"In2GaZn (3 values)": {"r²SCAN": 2.11, "LAK": 2.01, "HSE06": 2.18}, "In2Zn (6 values)": {"r²SCAN": 4.21, "LAK": 3.91, "HSE06": 4.42}, "In2Zn2 (3 values)": {"r²SCAN": 2.88, "LAK": 2.75, "HSE06": 2.91}, "InGaZn (4 values)": {"r²SCAN": 4.55, "LAK": 4.21, "HSE06": 4.73}}}, "the size of ⁶⁷Zn's C_Q at the most changed metal within 4 Å at charge +1, in MHz": {"values": 7, "how_many_of_those_are_of_a_form_that": {"leaves a lasting rearrangement of the film": 2, "relaxes to another structure in HSE06": 1}, "mean": {"r²SCAN": 31.7, "LAK": 32.2, "HSE06": 32.3}, "standard_deviation": {"r²SCAN": 17.1, "LAK": 17.4, "HSE06": 17.3}, "least": {"r²SCAN": 9.0, "LAK": 9.2, "HSE06": 9.1}, "most": {"r²SCAN": 51.3, "LAK": 52.3, "HSE06": 52.0}}, "the size of ⁶⁷Zn's C_Q at the nearest metal to an H on metal at charge −1, in MHz": {"values": 10, "how_many_of_those_are_of_a_form_that": {"is of a sort that usually isn't the lowest at this charge": 10, "leaves a lasting rearrangement of the film": 3}, "mean": {"r²SCAN": 19.7, "LAK": 20.1, "HSE06": 20.3}, "standard_deviation": {"r²SCAN": 7.7, "LAK": 7.8, "HSE06": 7.9}, "least": {"r²SCAN": 8.9, "LAK": 9.1, "HSE06": 9.5}, "most": {"r²SCAN": 31.1, "LAK": 31.5, "HSE06": 31.9}}, "the size of ⁷¹Ga's C_Q at a metal with a share of the trapped electrons at charge −1 (with two electrons trapped on metals), in MHz": {"values": 5, "how_many_of_those_are_of_a_form_that": {"is shallow in r²SCAN, and may ionise in a larger cell": 2, "leaves a lasting rearrangement of the film": 3, "is of a sort that in HSE06 is almost never as stable as charge +1, except in Ga-rich films with no In": 5, "lies over another that a wider search found at its site": 1, "relaxes to another structure in HSE06": 1}, "mean": {"r²SCAN": 20.0, "LAK": 21.1, "HSE06": 20.8}, "standard_deviation": {"r²SCAN": 8.4, "LAK": 8.4, "HSE06": 8.9}, "least": {"r²SCAN": 14.3, "LAK": 15.0, "HSE06": 14.8}, "most": {"r²SCAN": 34.7, "LAK": 35.8, "HSE06": 36.4}}, "the size of ⁷¹Ga's C_Q at the most changed metal within 4 Å at charge +1, in MHz": {"values": 7, "how_many_of_those_are_of_a_form_that": {"leaves a lasting rearrangement of the film": 1, "lies over another that a wider search found at its site": 1}, "mean": {"r²SCAN": 19.4, "LAK": 19.6, "HSE06": 20.2}, "standard_deviation": {"r²SCAN": 4.0, "LAK": 4.0, "HSE06": 4.0}, "least": {"r²SCAN": 15.0, "LAK": 15.0, "HSE06": 15.6}, "most": {"r²SCAN": 25.4, "LAK": 25.6, "HSE06": 26.1}}, "the size of ⁷¹Ga's C_Q at the nearest metal to an H on metal at charge −1, in MHz": {"values": 8, "how_many_of_those_are_of_a_form_that": {"is of a sort that usually isn't the lowest at this charge": 8, "leaves a lasting rearrangement of the film": 2}, "mean": {"r²SCAN": 17.3, "LAK": 17.4, "HSE06": 17.9}, "standard_deviation": {"r²SCAN": 9.5, "LAK": 9.6, "HSE06": 9.7}, "least": {"r²SCAN": 2.6, "LAK": 2.8, "HSE06": 2.9}, "most": {"r²SCAN": 28.9, "LAK": 29.0, "HSE06": 29.5}, "mean_by_the_atom's_neighbours,_or_for_a_hydroxyl's_H_by_its_O's": {"3 O and 1 H (3 values)": {"r²SCAN": 23.6, "LAK": 23.7, "HSE06": 24.2}, "4 O and 1 H (4 values)": {"r²SCAN": 10.5, "LAK": 10.5, "HSE06": 11.0}}}}